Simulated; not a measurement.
{"formula": "Ba2Cu2PaS5", "space_group": "C2/m", "property": "band gap", "method": {"name": "HSE06, without phonons or spin–orbit coupling", "program": "dft", "known_error": "We have no test on such magnets, and in our tests on four magnetic dioxides of actinides HSE06 missed the measured gap by 0.3 eV on average."}, "notes": ["Whether the gap is direct is judged in the zone of the magnetic cell, which is twice as large as the crystal's primitive cell and folds its bands.", "HSE06 with spin–orbit coupling isn't set up here for magnets.", "Spin–orbit coupling, which is left out, splits a partly filled f shell, and may change this gap markedly.", "The remaining notes are on the crystal's structure and ground state.", "Few compounds of Pa have been made, so a missing competing phase is likelier than usual.", "A partly filled 5f shell has several states in r²SCAN, and a calculation can end in one that is up to 0.1 eV per atom above the lowest, with another gap and another ranking of the magnetic orders.", "r²SCAN puts the filled 5f levels of protactinium too high and the empty ones too low, so the real gap may be much wider than r²SCAN's.", "r²SCAN can choose the wrong magnetic order, or give one to a crystal that really has none."], "caution": "Some of these results are doubtful; see the notes after them.", "structure": {"cell": {"a": 13.727, "b": 4.036, "c": 9.375, "beta": 115.87}, "sites": [["Ba", "4i", 0.1762, 0, 0.7006], ["Cu", "4i", 0.4478, 0, 0.7022], ["Pa", "2a", 0, 0, 0], ["S", "2d", 0, 0.5, 0.5], ["S", "4i", 0.1439, 0, 0.3076], ["S", "4i", 0.388, 0, 0.0682]], "relaxed_in": "r²SCAN", "starting_structure": "a guess, made by putting other elements into another crystal's structure, and relaxing or resizing it with learned potentials"}, "values": {"band_gap_eV": 1.25, "gap_type": "indirect", "least_direct_gap_eV": 1.31, "band_gap_with_spin_orbit_eV": null, "sizes_of_the_largest_moments_within_atomic_spheres_μB": {"Pa": 0.9}}, "ground_state": {"method": "r²SCAN", "program": "dft", "energy_above_hull_meV_per_atom": 0, "band_gap_eV": 0.06, "band_gap_with_spin_orbit_eV": 0.0, "magnetic_order": "antiferromagnetic"}, "notes_on_the_results": {"notes": ["HSE06's state is the lower of two that were found with the d or f orbitals filled differently, by 10 meV per atom.", "The remaining notes are on the crystal's structure and ground state.", "The ground state's moments on protactinium are the spins alone, without the orbital moments that spin–orbit coupling brings. The real moments on protactinium, and their order, may be quite different, or they may vanish."]}, "run_times": {"this_property": ["HSE06 single point with band energies (20 atoms, 25 k-points, bands at 5 k-points, spin-polarised): 11 min on 16 vCPUs (Intel Xeon).", "HSE06 single point with band energies, 2 runs (20 atoms, 25 k-points, spin-polarised): 8.0 min (bands at 5 k-points) and 9.3 min (bands at 7 k-points) on 32 vCPUs (Intel Xeon).", "PBEsol+U single point, 2 runs (20 atoms, 10 k-points, spin-polarised): 23 s to 3.3 min each on 4 vCPUs (Intel Xeon).", "PBEsol+U search for the lowest filling of the orbitals (20 atoms, 10 k-points, spin-polarised, light settings): 4.4 min on 4 vCPUs (Intel Xeon).", "Together these used 13 vCPU-hours."]}}